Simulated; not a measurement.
{"formula": "GaAlP2", "space_group": "R3m", "property": "second-order optical susceptibility", "method": {"name": "r²SCAN perturbation theory to third order, for the electrons at low frequency with the ions held", "program": "The DFT code, with our own scripts for the figures over directions", "known_error": "In our tests on 17 crystals with gaps over 1.5 eV in r²SCAN, a main entry was typically 15% from the one measured with infrared light and at worst 3 times it, in NaNO₂, and small entries were far rougher."}, "notes": ["The response has local fields but no excitons, and keeps r²SCAN's own gap, which is about 1.9 eV on its k-mesh, though a mesh can miss the band edges.", "d is half of χ⁽²⁾, in Voigt's notation with x along a and z along c. Symmetry, and Kleinman's at low frequency, gives the entries that aren't listed, and all change sign in the inverted crystal.", "A powder's d is Kurtz and Perry's root mean square over orientations, which ignores phase matching. The largest d is a size, without its sign.", "The remaining notes are on the crystal's structure and ground state.", "The gap in r²SCAN is typically 20 to 30% too narrow, by our tests."], "structure": {"cell": {"a": 3.866, "c": 18.936}, "sites": [["Ga", "3a", 0, 0, 0], ["Al", "3a", 0, 0, 0.4997], ["P", "3a", 0, 0, 0.125], ["P", "3a", 0, 0, 0.6249]], "relaxed_in": "r²SCAN", "starting_structure": "a guess, made by putting other elements into another crystal's structure, and relaxing or resizing it with learned potentials"}, "values": {"powder_d_pm_per_V": 23.9, "largest_d_with_pump_and_harmonic_polarised_alike_pm_per_V": 34.1, "light_polarised_for_that_d": "at θ = 70° from z and φ = −30° from x", "d_pm_per_V": {"d33": 28.0, "d22": -24.1, "d31": -16.7}, "refractive_indices_for_light_polarised": {"across c": 2.89, "along c": 2.881}, "miller_ratio_pm_per_V": 0.061}, "ground_state": {"method": "r²SCAN", "program": "dft", "energy_above_hull_meV_per_atom": 3, "magnetic_order": "none"}, "notes_on_the_results": {"notes": ["Miller's ratio is the powder's d over the cube of the mean linear susceptibility. The run bounds its own numerical error at 0.02 pm/V in an entry of d."]}, "run_times": {"this_property": ["r²SCAN DFPT Raman tensors and χ⁽²⁾ with their ground state (4 atoms, 6×6×6 k-mesh, 12×12×12 k-mesh for the density and further k-points of its own for the field's response): 33 s on 16 vCPUs (AMD EPYC)."]}}